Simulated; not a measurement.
{"step": "Ru(dmbd)(CO)2* → Ru(dmbd)(CO)* + CO*", "abbreviations": {"dmbd": "2,3-dimethylbutadiene, C6H10"}, "face": "RuAl(110)", "about": "Part of a network of reactions for the thermal atomic layer deposition of RuAl on itself. The slab was cut from the crystal at rev-vdW-DF2's lattice (a = 2.993 Å), and is 6.3 Å thick, with its lowest 50% of atoms held and Al and Ru outermost. In rev-vdW-DF2 its surface energy is 42% above that of the lowest face that was tried, (100), at chemical potentials midway between those of the film's equilibria with its two neighbouring solids. In rev-vdW-DF2's tests of this slab with Cl, CO and an adatom, a finer k-mesh than the energies' moved an energy of adsorption by up to 0.007 eV (0.4%), a wider cell (where the site was the same) by 0.01 eV (0.6%), and more held layers by 0.05 eV (2.7%), where the percentages are of those energies' mean size. The clean slab has no moment in rev-vdW-DF2, but r²SCAN+rVV10 has a magnetic state that is 1 meV an atom lower, which isn't used.", "method": "Plane-wave PAW DFT in our DFT code. rev-vdW-DF2 made the structures and vibrations, from starts that learned potentials proposed, and r²SCAN+rVV10, optB88-vdW and RPBE are single points on those structures. optB88-vdW is close kin to rev-vdW-DF2, so their agreement shows little, and RPBE has no dispersion, so it binds large fragments too weakly. A star marks what is adsorbed. Each fragment is alone in its cell on a clean face, where a film that grows is crowded and rough. Energies are electronic, with no zero-point energy unless they say so. The slab is Al56Ru56, with its lowest 56 atoms held, in a cell of 1.77 nm² by 25 Å, with a dipole correction. Its k-mesh is 2×2 shifted for structures and 3×3 shifted for energies, which are extrapolated from a Gaussian smearing of 0.2 eV. Each energy had a search for lower electronic states. rev-vdW-DF2's also tested for a magnet, and the other methods have spin only where it found one. Wavenumbers are with the slab held still, so by the reduced mass the stretch of a bond to one of its atoms is too low, by up to about half where that atom is much the lighter. Reactants and products are each at their lowest found, and apart, from runs that aren't among those timed here. Atoms count as bonded within 1.22 times the sum of their covalent radii plus 0.1 Å, and hollows of different stacking aren't told apart.", "search": "The learned potential PET-MAD began 18 scans and 40 guesses with the bonds half made, and refined the lowest, which it also tried at 24 other places. Another learned potential climbed from 32 copies of the lowest tops. DFT tried 3 of the lowest paths, and a lower one may exist. Moves between sites and conformers are taken to be faster than the step. One calculator jumped between all these structures, which is the likely cause of any warning on its trajectory's energy.", "known_errors": ["Against 15 barriers of small molecules on Ru, Rh, Ir and NiAl, derived from measurements (three are those of functionals that match molecular beams, one of them RPBE), the mean absolute error was 0.41 eV (46% of the mean size) in rev-vdW-DF2, 0.50 (55%) in r²SCAN+rVV10, 0.35 (39%) in optB88-vdW and 0.16 (18%) in RPBE. On average rev-vdW-DF2 put the 7 from the gas 0.56 eV (77%) too low, the 5 splittings on the surface 0.29 eV (31%) too low and the 3 recombinations 0.28 eV (22%) too high. In rev-vdW-DF2, 29 differences between them of over 0.2 eV (0.87 on average) were 58% off, and 86% had the right sign. So rev-vdW-DF2 missed our pass mark (0.2 eV and 25%, with differences under 50% off and 85% right in sign). RPBE met it. Trends between faces are barely tested. No measured case had a halogen, a precursor or a large ligand, or was on Mo or a silicide.", "In all 26 whole reactions that were checked against tabulated enthalpies (of metal halides, carbonyls and RuO₄), all four methods put the way from the gaseous precursor to the film too far uphill, by a mean 1.6 to 1.9 eV a molecule (47% to 57% of the mean size). Their spread doesn't show this error, and how it's shared among the steps is unknown.", "A random 162 steps were searched again on PET-MAD alone, about three times as hard and from another seed. In rev-vdW-DF2 its top was over 0.1 eV lower (about 14% of a typical barrier) in 24, and that much higher in 11. Only 10 of the lower ones were converged saddles that lead to the products, and those were at most 0.5 eV lower.", "As a test of the program alone, VASP made r²SCAN+rVV10 single points on the same structures for 1099 steps of smaller fragments without spin. Its barriers differed from our DFT code's by a mean 0.004 eV (0.6% of their mean size), and by at most 0.03."], "outcome": "The top is a saddle that was converged on DFT's forces, with a negative curvature along its mode. DFT relaxations from its two sides gave the structures before and after it. Those could stop at 0.05 eV/Å, so either may be a shelf and no true minimum.", "top_above_the_reactants_eV": {"rev-vdW-DF2": 0.27, "r²SCAN+rVV10": 0.31, "optB88-vdW": 0.25, "RPBE": 0.18, "range": "0.13 eV, 51% of their mean size (0.06 eV without RPBE)"}, "reaction_energy_eV": {"rev-vdW-DF2": -0.31, "r²SCAN+rVV10": -0.29, "optB88-vdW": -0.4, "RPBE": -0.67, "range": "0.38 eV, 91% of their mean size (0.11 eV without RPBE)", "signs": "agree"}, "rates": {"about": "By transition-state theory, at kT/h over the highest in free energy of the top and the two sides, with no tunnelling, diffusion or count of equivalent paths. Where two fragments meet, a constant is per site, and is to be multiplied by both coverages. The adsorbate's atoms vibrate harmonically on a rigid slab, with imaginary modes and those under 50 cm⁻¹ raised to that, which understates the entropy of what is loosely bound.", "°C": [200, 300, 400], "forward": {"rev-vdW-DF2_zero_point_change_to_the_top_eV": -0.02, "rev-vdW-DF2_prefactor_over_the_top_at_300_°C_per_s": "1.7e+13", "log10_rate_constant_per_s": {"rev-vdW-DF2": [10.5, 11.0, 11.4], "r²SCAN+rVV10": [10.1, 10.7, 11.1], "optB88-vdW": [10.8, 11.3, 11.6], "RPBE": [11.5, 11.8, 12.1], "range": [1.4, 1.1, 1.0], "range_without_RPBE": [0.7, 0.6, 0.5]}}, "backward": {"rev-vdW-DF2_zero_point_change_to_the_top_eV": -0.04, "rev-vdW-DF2_prefactor_over_the_top_at_300_°C_per_s": "1.1e+12", "log10_rate_constant_per_s": {"rev-vdW-DF2": [6.2, 7.3, 8.0], "r²SCAN+rVV10": [6.0, 7.1, 7.9], "optB88-vdW": [5.6, 6.7, 7.5], "RPBE": [3.4, 4.9, 6.0], "range": [2.8, 2.4, 2.0], "range_without_RPBE": [0.6, 0.6, 0.5]}}}, "in_rev-vdW-DF2": {"apart": {"Ru(dmbd)(CO)2*": "Ru to 2 Al and 2 Ru; C to 1 Ru; H to 1 Ru; C to 1 Al and 2 Ru (×2); O to 1 Ru (×2)", "Ru(dmbd)(CO)*": "Ru to 2 Al and 2 Ru; C to 1 Ru; C to 1 Al and 2 Ru; O to 1 Ru", "CO*": "C to 1 Ru"}, "along_the_path": {"before": {"eV_against_the_top_on_the_structures_mesh": -0.27, "parting_Ru1–C18_Å": 2.03, "bonded": "Ru to 2 Al and 2 Ru; C to 1 Ru; H to 1 Ru; C to 1 Al and 2 Ru (×2); O to 1 Ru (×2)"}, "top": {"eV_against_the_top_on_the_structures_mesh": 0.0, "parting_Ru1–C18_Å": 2.43, "bonded": "Ru to 2 Al and 2 Ru; C to 1 Ru; H to 1 Ru; C to 2 Ru; C to 1 Al and 2 Ru; O to 1 Ru"}, "after": {"eV_against_the_top_on_the_structures_mesh": -0.08, "parting_Ru1–C18_Å": 2.9, "bonded": "Ru to 2 Al and 2 Ru; C to 1 Ru; H to 1 Ru; C to 1 Al and 2 Ru (×2); O to 1 Ru"}}, "at_the_top": {"bonds_to_the_slab_Å": {"Ru1–Al(s)": [2.56, 2.59], "Ru1–Ru(s)": [2.68, 2.86], "C11–Ru(s)": [2.31], "H13–Ru(s)": [1.96], "C18–Ru(s)": [2.06, 2.07], "C20–Ru(s)": [2.07, 2.26], "C20–Al(s)": [2.43], "O21–Ru(s)": [2.25]}, "own_bonds_Å": {"Ru1–C2": 2.23, "Ru1–C5": 2.25, "C2–C5": 1.42, "C5–C6": 1.5, "Ru1–C10": 2.19, "C5–C10": 1.44, "Ru1–C11": 2.2, "C10–C11": 1.45, "C11–H13": 1.15, "C10–C14": 1.5, "Ru1–C18": 2.43, "C18–O19": 1.21, "Ru1–C20": 2.03, "C20–O21": 1.24}, "bader_charge_e": -1.47, "bader_charges_e": {"Ru1": -0.0, "C2": -0.12, "C5": -0.05, "C6": 0.04, "C10": -0.08, "C11": -0.22, "C14": 0.02, "C18": 0.49, "O19": -1.08, "C20": 0.34, "O21": -1.08}, "work_function_eV": {"clean": 4.91, "with_it": 4.45}, "d_band_centre_of_the_bonded_atoms_when_clean_eV": -0.83, "largest_move_of_a_slab_atom_Å": 0.23, "wavenumbers_cm-1": "185i 45 70 87 115 118 138 150 152 165 174 182 203 217 271 307 312 319 337 376 393 406 430 446 460 479 498 569 707 729 741 886 911 948 968 985 998 1012 1080 1155 1247 1304 1342 1360 1367 1384 1400 1421 1438 1442 1472 1476 1616 2427 2837 2937 2938 3016 3022 3042 3050 3059 3122", "structure_Å": "Ru1 0.00 0.00 1.94; C2 0.75 0.55 3.97; H3 1.82 0.47 3.80; H4 0.43 1.48 4.43; C5 -0.09 -0.58 4.11; C6 -1.30 -0.53 5.01; H7 -2.18 -1.01 4.58; H8 -1.55 0.51 5.25; H9 -1.05 -1.05 5.95; C10 0.17 -1.73 3.28; C11 1.35 -1.66 2.44; H12 2.27 -1.23 2.84; H13 1.57 -2.65 1.90; C14 -0.74 -2.93 3.28; H15 -1.80 -2.65 3.29; H16 -0.54 -3.56 4.16; H17 -0.56 -3.55 2.38; C18 -2.33 0.54 1.54; O19 -2.81 0.62 2.65; C20 0.25 1.99 1.62; O21 0.73 2.96 2.23; Al(s) 1.44 0.70 -0.06; Al(s) -1.23 -1.12 -0.05; Ru(s) -1.20 1.64 0.19; Ru(s) 1.24 -1.84 0.14; Ru(s) -3.60 -0.12 0.06; Ru(s) 1.21 3.31 0.06"}}, "notes": ["Whatever has over nine atoms other than H is in a wider cell than the rest. Each energy is taken against its own cell's clean slab."], "run_times": ["a search for a fragment's poses with the learned potential PET-MAD (133 atoms): 1,157 s on 16 vCPUs (AMD EPYC).", "a search for a step's saddles with the learned potential PET-MAD (133 atoms): 1,377 s on 16 vCPUs (AMD EPYC).", "rev-vdW-DF2 search for a saddle and its ends in our DFT code, with the learned potential PET-MAD choosing the steps (133 atoms): 1,610 s on 16 vCPUs (AMD EPYC).", "rev-vdW-DF2 relaxation of a slab in our DFT code (112 atoms): 59 s on 16 vCPUs (Intel Xeon).", "rev-vdW-DF2 single point on a slab in our DFT code, with a search for lower electronic states, 3 runs (112 to 133 atoms): 43 to 1,091 s each on 16 vCPUs (AMD EPYC, Intel Xeon).", "r²SCAN+rVV10 single point on a slab in our DFT code, with a search for lower electronic states, 2 runs (112 to 133 atoms): 177 to 312 s each on 16 vCPUs (AMD EPYC).", "optB88-vdW single point on a slab in our DFT code, with a search for lower electronic states, 2 runs (112 to 133 atoms): 91 to 302 s each on 16 vCPUs (AMD EPYC, Intel Xeon).", "RPBE single point on a slab in our DFT code, with a search for lower electronic states, 2 runs (112 to 133 atoms): 69 to 80 s each on 16 vCPUs (AMD EPYC).", "searches for saddles and their ends with a learned potential, and not DFT (133 atoms): 46 s on one shared H100.", "rev-vdW-DF2 force constants of an adsorbate by finite differences in our DFT code, 4 runs (133 atoms): 811 to 1,086 s each on 16 vCPUs (AMD EPYC)."]}